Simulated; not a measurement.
{"material": "amorphous Ti₀.₉Lu₀.₁O₁.₉₅ on monolayer MoSe₂", "family": "amorphous insulators on monolayer channels", "design": {"channel": "MoSe2", "host": "Ti", "guest": "Lu", "share": 0.1, "nitrogen": 0}, "what": "one cell of amorphous Ti₀.₉Lu₀.₁O₁.₉₅", "formula": "Lu4Ti32O70", "method": "Quenched from the melt with the learned potential PET-MAD, which also gave the vibrations, and relaxed with its cell in r²SCAN (our DFT code). The gap with vibrations is from one snapshot, so its difference from the gap at rest is noisy. A gap is at Γ. It passes over one filled level for every 20 anions, and up to as many empty ones that are spread over fewer than ten atoms. The number of empty levels that are passed over is 0 in r²SCAN, 0 in HSE06, and in dielectric-dependent PBE0 0 at rest and 4 in the snapshot. So those four gaps may not all end on the same level. With no empty level passed over in each, and the same filled ones, the gaps would be 3.39, 4.61, 5.18 and 4.75 eV. Our DFT code is version 0.2.0, and VASP is version 6.6.1, in our patched build r10. PET-MAD gives forces in two ways, as the gradient of its energy and by a quicker direct prediction, which needn't agree with it. This cell was quenched with the gradient, and the glasses in the method's own check against measurements with the direct forces. The optical permittivity is from r²SCAN in VASP.", "check_against_measurements": {"summary": "This method failed its check, against 20 barriers for holes by photoemission on MoS₂ and WS₂ of one or more layers. A change of insulator was 1.31 eV off (root mean square), where 0.5 was allowed and predicting no change gives 1.28. The values were 1.0 eV off, and the worst, one each of TiO₂ and ZnO, 2.5 eV. Three changes of channel on silica were 0.95 eV off, against 0.57. Six conduction edges by internal photoemission were from 0.4 eV too low to 1.4 eV too high. These figures are from before hydrogen was tethered to the anions in the melt. The channel's gap, which the barrier for electrons subtracts, is unchecked, as are the density, the permittivity and the bonds.", "properties": {}}, "caveats": ["By our own rule, a cell is partly crystallised if its cations' strongest Bragg peak is over half a perfect crystal's. Glassy ones have 0.15 to 0.4 of it, and some lie between.", "The hybrid's gaps of these glasses can miss those of real films by about 2 eV either way. Silica's is 9.9 eV against a measured 8.9 (Afanas'ev and Stesmans, 2000)."], "quench_ps": 14.7, "partly_crystallised": false, "density_g_cm3": 3.892, "optical_permittivity_zz": 4.36, "gap_ev": {"r2scan": 3.393, "hse06": 4.609, "dielectric_dependent_pbe0": 5.178, "dielectric_dependent_pbe0_with_vibrations": 4.936}, "cations": {"Lu": {"anions_around": 7.0, "median_bond_angstrom": 2.269}, "Ti": {"anions_around": 5.281, "median_bond_angstrom": 1.914}}, "largest_force_left_ev_angstrom": 0.041, "structure_from_learned_potential": {"lattice_angstrom": [[11.34, 0.0, 0.0], [0.0, 11.34, 0.0], [0.0, 0.0, 11.34]], "sites_fractional": [["O", 0.4776, 0.4249, 0.8249], ["Ti", 0.4237, 0.5789, 0.8179], ["O", 0.5842, 0.9804, 0.8464], ["O", 0.7882, 0.5653, 0.9165], ["Ti", 0.5079, 0.7477, 0.6035], ["Ti", 0.4231, 0.6376, 0.0926], ["Ti", 0.8237, 0.3537, 0.0757], ["Ti", 0.0354, 0.244, 0.5497], ["Ti", 0.9308, 0.9491, 0.8113], ["Ti", 0.0148, 0.5891, 0.1746], ["O", 0.9223, 0.8793, 0.9632], ["O", 0.6857, 0.0086, 0.5577], ["O", 0.0053, 0.6743, 0.0172], ["O", 0.6669, 0.712, 0.6297], ["O", 0.4968, 0.8298, 0.0076], ["O", 0.6774, 0.0067, 0.0614], ["O", 0.6833, 0.4434, 0.0977], ["Ti", 0.3034, 0.5758, 0.5795], ["O", 0.1885, 0.1552, 0.895], ["O", 0.2811, 0.3329, 0.7424], ["O", 0.0181, 0.3586, 0.7371], ["O", 0.1573, 0.5294, 0.1607], ["O", 0.761, 0.8604, 0.2412], ["Ti", 0.2047, 0.004, 0.9628], ["O", 0.9809, 0.5882, 0.8161], ["O", 0.5184, 0.2091, 0.1535], ["O", 0.0949, 0.1692, 0.4314], ["O", 0.3287, 0.632, 0.9502], ["O", 0.9717, 0.5883, 0.3341], ["O", 0.4901, 0.0629, 0.4615], ["O", 0.2075, 0.9566, 0.5922], ["O", 0.1268, 0.7643, 0.7122], ["Ti", 0.4621, 0.8787, 0.8615], ["Ti", 0.7293, 0.565, 0.5997], ["Ti", 0.1484, 0.2977, 0.8198], ["O", 0.799, 0.8287, 0.4604], ["O", 0.5087, 0.2058, 0.8766], ["O", 0.7715, 0.4554, 0.707], ["O", 0.0091, 0.7699, 0.2129], ["Ti", 0.5043, 0.4224, 0.4932], ["O", 0.6493, 0.5009, 0.481], ["Ti", 0.4312, 0.2803, 0.7488], ["O", 0.3535, 0.7142, 0.2168], ["O", 0.4718, 0.5771, 0.6304], ["O", 0.1323, 0.1771, 0.6717], ["O", 0.9743, 0.9802, 0.3198], ["O", 0.9034, 0.96, 0.6409], ["Ti", 0.7924, 0.092, 0.6447], ["Lu", 0.1559, 0.0564, 0.2974], ["O", 0.1558, 0.4142, 0.9405], ["Ti", 0.6383, 0.8491, 0.1186], ["Ti", 0.5262, 0.0536, 0.6171], ["Ti", 0.6843, 0.1434, 0.144], ["O", 0.2668, 0.909, 0.3448], ["O", 0.5178, 0.3145, 0.376], ["Ti", 0.8761, 0.7008, 0.9098], ["Ti", 0.8858, 0.7999, 0.5881], ["O", 0.5844, 0.6792, 0.1557], ["Ti", 0.651, 0.1224, 0.8709], ["O", 0.3545, 0.3039, 0.0107], ["O", 0.5411, 0.5757, 0.9604], ["Ti", 0.6738, 0.5986, 0.0405], ["Ti", 0.8997, 0.4478, 0.8081], ["O", 0.4747, 0.7336, 0.7835], ["O", 0.4855, 0.9057, 0.6541], ["O", 0.0827, 0.9861, 0.8131], ["Ti", 0.3489, 0.1838, 0.1217], ["Ti", 0.2359, 0.404, 0.0825], ["O", 0.8823, 0.6205, 0.5675], ["O", 0.3138, 0.9517, 0.8392], ["Lu", 0.5308, 0.3622, 0.0032], ["O", 0.3512, 0.4718, 0.4695], ["O", 0.0247, 0.3984, 0.4951], ["Ti", 0.4981, 0.1669, 0.3306], ["Ti", 0.9134, 0.845, 0.3271], ["O", 0.5212, 0.9015, 0.2376], ["Lu", 0.6473, 0.9268, 0.3883], ["Ti", 0.0416, 0.8482, 0.0689], ["Ti", 0.1683, 0.7974, 0.5714], ["O", 0.6452, 0.1577, 0.7065], ["O", 0.1506, 0.6154, 0.5244], ["O", 0.504, 0.3206, 0.6125], ["O", 0.9153, 0.4724, 0.1364], ["Ti", 0.226, 0.0517, 0.7127], ["O", 0.3288, 0.7369, 0.555], ["O", 0.8797, 0.1974, 0.5705], ["Ti", 0.3971, 0.8277, 0.3187], ["O", 0.8719, 0.7883, 0.7674], ["O", 0.2047, 0.267, 0.1601], ["O", 0.745, 0.7519, 0.0194], ["O", 0.6885, 0.236, 0.9948], ["Lu", 0.1537, 0.6553, 0.8703], ["O", 0.5152, 0.7925, 0.4429], ["O", 0.1682, 0.8279, 0.9737], ["O", 0.8232, 0.2236, 0.1699], ["O", 0.3439, 0.1397, 0.2842], ["O", 0.1025, 0.9966, 0.1036], ["O", 0.8895, 0.3441, 0.9312], ["O", 0.6512, 0.1016, 0.3002], ["Ti", 0.009, 0.5521, 0.4798], ["O", 0.3281, 0.0408, 0.0591], ["O", 0.0157, 0.8039, 0.4894], ["O", 0.3944, 0.4858, 0.1248], ["O", 0.3837, 0.1219, 0.6851], ["O", 0.8206, 0.0748, 0.8167], ["O", 0.2747, 0.5666, 0.7433]]}, "structure_after_r2scan": {"lattice_angstrom": [[10.849, 0.289, -0.142], [0.289, 11.293, 0.154], [-0.142, 0.154, 11.682]], "sites_fractional": [["O", 0.4978, 0.4175, 0.8104], ["Ti", 0.4577, 0.5857, 0.8253], ["O", 0.5933, 0.9629, 0.8619], ["O", 0.7888, 0.5684, 0.92], ["Ti", 0.5132, 0.7729, 0.6071], ["Ti", 0.4403, 0.6405, 0.0895], ["Ti", 0.8436, 0.3505, 0.1051], ["Ti", 0.0347, 0.2487, 0.5199], ["Ti", 0.9331, 0.9514, 0.7994], ["Ti", 0.0006, 0.6122, 0.1845], ["O", 0.9221, 0.8864, 0.9519], ["O", 0.6835, 0.0622, 0.5184], ["O", 0.0127, 0.6771, 0.0202], ["O", 0.6827, 0.7231, 0.6278], ["O", 0.5032, 0.8064, 0.0239], ["O", 0.6897, 0.9836, 0.0782], ["O", 0.6843, 0.4079, 0.1003], ["Ti", 0.3262, 0.5815, 0.5979], ["O", 0.1845, 0.1696, 0.9443], ["O", 0.2818, 0.3248, 0.7549], ["O", 0.0338, 0.3573, 0.7883], ["O", 0.1426, 0.5335, 0.1871], ["O", 0.7597, 0.8405, 0.2592], ["Ti", 0.2072, 0.9981, 0.9491], ["O", 0.9785, 0.5945, 0.8201], ["O", 0.5006, 0.2018, 0.1235], ["O", 0.0824, 0.181, 0.3963], ["O", 0.3496, 0.644, 0.9468], ["O", 0.9609, 0.6264, 0.3458], ["O", 0.4634, 0.0725, 0.431], ["O", 0.1938, 0.9499, 0.581], ["O", 0.1149, 0.7755, 0.7305], ["Ti", 0.4628, 0.8769, 0.8856], ["Ti", 0.7002, 0.5504, 0.6163], ["Ti", 0.1755, 0.3234, 0.8719], ["O", 0.7868, 0.8372, 0.4688], ["O", 0.491, 0.193, 0.8685], ["O", 0.7695, 0.4507, 0.7242], ["O", 0.0072, 0.7815, 0.2058], ["Ti", 0.5091, 0.3962, 0.4658], ["O", 0.6542, 0.4728, 0.4917], ["Ti", 0.4406, 0.2786, 0.7399], ["O", 0.3538, 0.7042, 0.2061], ["O", 0.512, 0.5862, 0.6533], ["O", 0.134, 0.181, 0.6348], ["O", 0.9774, 0.9562, 0.3431], ["O", 0.8898, 0.9554, 0.6379], ["Ti", 0.7901, 0.1011, 0.63], ["Lu", 0.1434, 0.0425, 0.2872], ["O", 0.1588, 0.4663, 0.956], ["Ti", 0.6505, 0.8332, 0.1342], ["Ti", 0.514, 0.0883, 0.5804], ["Ti", 0.6852, 0.131, 0.1304], ["O", 0.2619, 0.8945, 0.3411], ["O", 0.4888, 0.3135, 0.3376], ["Ti", 0.8743, 0.7056, 0.9136], ["Ti", 0.8501, 0.7825, 0.6043], ["O", 0.6023, 0.6531, 0.1667], ["Ti", 0.6492, 0.1103, 0.8591], ["O", 0.3363, 0.322, 0.9877], ["O", 0.5613, 0.5602, 0.9678], ["Ti", 0.7042, 0.576, 0.0644], ["Ti", 0.9012, 0.4537, 0.8309], ["O", 0.4871, 0.7526, 0.7874], ["O", 0.5224, 0.929, 0.6237], ["O", 0.0867, 0.0132, 0.8049], ["Ti", 0.3202, 0.1797, 0.0767], ["Ti", 0.2431, 0.4305, 0.0976], ["O", 0.8672, 0.6068, 0.5787], ["O", 0.3138, 0.9542, 0.8249], ["Lu", 0.5302, 0.3527, 0.9914], ["O", 0.3772, 0.4973, 0.4749], ["O", 0.0249, 0.4147, 0.4944], ["Ti", 0.4735, 0.1639, 0.2912], ["Ti", 0.9164, 0.8211, 0.3493], ["O", 0.5163, 0.8893, 0.2373], ["Lu", 0.6344, 0.9335, 0.3872], ["Ti", 0.0413, 0.854, 0.0644], ["Ti", 0.1561, 0.7917, 0.5907], ["O", 0.6318, 0.1554, 0.702], ["O", 0.1604, 0.6086, 0.5531], ["O", 0.49, 0.2896, 0.5803], ["O", 0.8727, 0.5136, 0.1481], ["Ti", 0.2195, 0.051, 0.6908], ["O", 0.334, 0.7433, 0.5849], ["O", 0.879, 0.2104, 0.5673], ["Ti", 0.3967, 0.8108, 0.3123], ["O", 0.8533, 0.795, 0.7748], ["O", 0.1986, 0.2894, 0.1467], ["O", 0.7632, 0.7374, 0.0432], ["O", 0.6869, 0.2077, 0.9796], ["Lu", 0.1622, 0.6535, 0.8787], ["O", 0.5093, 0.7865, 0.4443], ["O", 0.1741, 0.8305, 0.971], ["O", 0.8301, 0.2029, 0.1696], ["O", 0.3218, 0.1203, 0.2348], ["O", 0.1034, 0.9963, 0.1017], ["O", 0.8971, 0.3545, 0.9653], ["O", 0.6351, 0.0971, 0.2796], ["Ti", 0.0053, 0.571, 0.4912], ["O", 0.3476, 0.022, 0.0285], ["O", 0.0014, 0.7744, 0.5114], ["O", 0.4038, 0.4829, 0.1219], ["O", 0.3768, 0.1196, 0.6707], ["O", 0.8216, 0.0773, 0.8056], ["O", 0.2999, 0.5679, 0.7547]]}, "run_times": ["r²SCAN and HSE06 on the channel in our DFT code, 2 runs (3 to 12 atoms): 10 to 58 s each on 16 vCPUs (AMD EPYC).", "melt and quench of the film with PET-MAD, 16 runs (133 atoms): 1,618 to 2,297 s each on 4 vCPUs (AMD EPYC).", "relaxation of the sheet on the film with PET-MAD and D3, 16 runs (169 atoms): 446 to 857 s each on 4 vCPUs (AMD EPYC).", "r²SCAN+rVV10 relaxation of the stack in our DFT code, 15 runs (169 atoms): 89 to 250 s each on 16 vCPUs (AMD EPYC).", "melt, quench and vibrations of the glass with PET-MAD, on its energy's gradient, 6 runs (106 atoms): 4,330 to 4,583 s each on 4 vCPUs (AMD EPYC).", "r²SCAN relaxation of the glass in our DFT code, 6 runs (106 atoms): 146 to 385 s each on 16 vCPUs (AMD EPYC).", "levels of the glass in our DFT code, once with HSE06 and twice with dielectric-dependent PBE0, 6 runs (106 atoms): 308 to 841 s each on 16 vCPUs (AMD EPYC).", "r²SCAN+rVV10 relaxation of the stack in our DFT code, with no result as it stopped with an error, 2 runs: 233 to 266 s each on 16 vCPUs (AMD EPYC, Intel Xeon)."]}